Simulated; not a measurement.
{"material": "amorphous Ga₀.₉Zr₀.₁O₁.₅₅ on GaN", "family": "amorphous insulators on GaN and silicon carbide", "design": {"channel": "GaN", "host": "Ga", "guest": "Zr", "share": 0.1, "nitrogen": 0}, "what": "one cell of amorphous Ga₀.₉Zr₀.₁O₁.₅₅", "formula": "Ga42Zr5O73", "method": "Quenched from the melt with the learned potential PET-MAD, which also gave the vibrations, and relaxed with its cell in r²SCAN (our DFT code). The gap with vibrations is from one snapshot, so its difference from the gap at rest is noisy. A gap is at Γ. It passes over one filled level for every 20 anions, and up to as many empty ones that are spread over fewer than ten atoms. The optical permittivity is from r²SCAN in VASP.", "check_against_measurements": {"summary": "Barriers for holes were compared with 18 photoemission values from three groups, mostly of simple oxides on GaN. A change of insulator within one group's values was 0.63 eV off, against 1.03 eV for predicting no change, but among the metal oxides alone it was hardly better than predicting no change. Barriers for electrons failed the same check (1.6 eV off, no better than no change), and oxynitrides, the interface's own dipole and the other properties are unchecked.", "properties": {"barrier for holes": {"bar": "missed, with an error in a change of 0.63 eV, where 0.5 was allowed and predicting no change gives 1.03", "least_change_taken_as_resolved": "0.65 eV"}}, "failed": {"barrier for electrons": "an error in a change of 1.63 eV, against a bar of 0.50 and 1.60 for predicting no change"}}, "known_limit": "Against 12 measured cases on GaN and SiC, ten of this method's conduction edges were within about 0.8 eV, as often high as low. MgO's was about 3 eV too low, and that of an oxide of Al and Ti 1.5 eV too high. So a change in the barrier for electrons between insulators was no better than predicting none.", "caveats": ["By our own rule, a cell is partly crystallised if its cations' strongest Bragg peak is over half a perfect crystal's. Glassy ones have 0.15 to 0.4 of it, and some lie between.", "The hybrid's gaps of these glasses can miss those of real films by about 2 eV either way. Silica's is 9.9 eV against a measured 8.9 (Afanas'ev and Stesmans, 2000), and MgO's barriers on GaN are 2.3 eV for holes and 0.1 for electrons, against a measured 1.2 and 2.8 (Supardan and colleagues, 2019)."], "quench_ps": 14.1, "partly_crystallised": false, "density_g_cm3": 4.909, "optical_permittivity_zz": 3.389, "gap_ev": {"r2scan": 2.71, "hse06": 3.856, "dielectric_dependent_pbe0": 5.044, "dielectric_dependent_pbe0_with_vibrations": 4.758}, "cations": {"Ga": {"anions_around": 4.405, "median_bond_angstrom": 1.874}, "Zr": {"anions_around": 6.6, "median_bond_angstrom": 2.14}}, "largest_force_left_ev_angstrom": 0.022, "structure_from_learned_potential": {"lattice_angstrom": [[11.622, 0.0, 0.0], [0.0, 11.622, 0.0], [0.0, 0.0, 11.622]], "sites_fractional": [["O", 0.6974, 0.7003, 0.0152], ["O", 0.4423, 0.0657, 0.8909], ["O", 0.619, 0.2574, 0.9446], ["O", 0.6668, 0.6035, 0.5629], ["Ga", 0.032, 0.0561, 0.2559], ["O", 0.5299, 0.6545, 0.877], ["Ga", 0.2297, 0.2254, 0.3611], ["O", 0.4575, 0.6973, 0.1328], ["Ga", 0.2855, 0.6645, 0.1489], ["O", 0.4332, 0.6831, 0.6441], ["O", 0.3369, 0.121, 0.3018], ["O", 0.6157, 0.4919, 0.0811], ["Ga", 0.9273, 0.2945, 0.8115], ["O", 0.707, 0.9841, 0.3316], ["Ga", 0.649, 0.0683, 0.2003], ["O", 0.9986, 0.4291, 0.3464], ["Ga", 0.6621, 0.755, 0.8651], ["Ga", 0.9434, 0.8821, 0.825], ["Ga", 0.1853, 0.1914, 0.8556], ["Ga", 0.97, 0.9067, 0.5055], ["Ga", 0.6443, 0.5892, 0.4105], ["O", 0.8336, 0.8182, 0.4661], ["Ga", 0.9707, 0.2798, 0.3354], ["Ga", 0.7806, 0.518, 0.7079], ["O", 0.0853, 0.8742, 0.8954], ["Ga", 0.4587, 0.2166, 0.3637], ["Ga", 0.8614, 0.9477, 0.0725], ["O", 0.2131, 0.3418, 0.2458], ["Ga", 0.4098, 0.3392, 0.7483], ["O", 0.8999, 0.2808, 0.9614], ["O", 0.3377, 0.9337, 0.1229], ["Ga", 0.0004, 0.6858, 0.6259], ["O", 0.6608, 0.7151, 0.3084], ["O", 0.0848, 0.1735, 0.3837], ["O", 0.4887, 0.0898, 0.4712], ["O", 0.3345, 0.2836, 0.4681], ["Ga", 0.5562, 0.6342, 0.0331], ["Ga", 0.4383, 0.5847, 0.7625], ["O", 0.5991, 0.1931, 0.2794], ["O", 0.22, 0.0855, 0.7394], ["O", 0.5217, 0.2338, 0.7087], ["O", 0.4519, 0.441, 0.8701], ["Ga", 0.7534, 0.4749, 0.1715], ["Ga", 0.8186, 0.0825, 0.4382], ["O", 0.2469, 0.5133, 0.426], ["O", 0.3358, 0.8763, 0.4848], ["O", 0.0067, 0.9908, 0.0998], ["O", 0.5946, 0.8382, 0.5241], ["O", 0.1104, 0.4771, 0.9629], ["O", 0.9094, 0.055, 0.5709], ["O", 0.6827, 0.0924, 0.7939], ["Ga", 0.1426, 0.4752, 0.3175], ["Zr", 0.2076, 0.7487, 0.8595], ["O", 0.9774, 0.6565, 0.972], ["O", 0.3144, 0.8882, 0.9107], ["O", 0.4322, 0.2956, 0.0612], ["O", 0.9308, 0.9873, 0.3593], ["O", 0.4458, 0.3738, 0.3004], ["O", 0.9199, 0.8228, 0.6764], ["Zr", 0.3955, 0.4571, 0.4647], ["Ga", 0.4503, 0.8252, 0.5954], ["Ga", 0.6917, 0.3104, 0.3429], ["Zr", 0.7439, 0.7517, 0.6135], ["O", 0.4038, 0.4578, 0.647], ["Ga", 0.4455, 0.9322, 0.0081], ["O", 0.4974, 0.8952, 0.3085], ["Ga", 0.8578, 0.221, 0.0933], ["O", 0.8768, 0.5654, 0.1369], ["O", 0.1609, 0.9652, 0.2427], ["O", 0.7602, 0.663, 0.7747], ["O", 0.9191, 0.4529, 0.7824], ["O", 0.1929, 0.1036, 0.9834], ["O", 0.0608, 0.2277, 0.7564], ["O", 0.5807, 0.3119, 0.4689], ["Zr", 0.3215, 0.9339, 0.3001], ["O", 0.1397, 0.5856, 0.2018], ["Ga", 0.0605, 0.0784, 0.6803], ["Ga", 0.2762, 0.4635, 0.9329], ["Ga", 0.8466, 0.7089, 0.0524], ["Ga", 0.5463, 0.3905, 0.9855], ["O", 0.7077, 0.4708, 0.3262], ["O", 0.6727, 0.4227, 0.7686], ["O", 0.3282, 0.5056, 0.0821], ["Ga", 0.8061, 0.0829, 0.6927], ["Ga", 0.5783, 0.9764, 0.7997], ["O", 0.2488, 0.8382, 0.7103], ["Ga", 0.6699, 0.2651, 0.7896], ["O", 0.5343, 0.047, 0.0982], ["Ga", 0.4983, 0.1641, 0.9997], ["O", 0.8758, 0.6, 0.5972], ["O", 0.2055, 0.7441, 0.038], ["O", 0.2759, 0.3221, 0.8429], ["Ga", 0.775, 0.8275, 0.3175], ["Ga", 0.5771, 0.9643, 0.4331], ["O", 0.7681, 0.3199, 0.1798], ["Ga", 0.4851, 0.7307, 0.2908], ["O", 0.9387, 0.0348, 0.784], ["O", 0.6977, 0.0829, 0.5535], ["Zr", 0.1727, 0.9473, 0.0461], ["O", 0.5716, 0.8808, 0.9302], ["O", 0.1071, 0.9825, 0.5598], ["O", 0.0757, 0.7675, 0.5112], ["O", 0.8425, 0.8219, 0.1737], ["Ga", 0.5742, 0.1857, 0.5662], ["O", 0.9738, 0.1966, 0.1985], ["O", 0.8434, 0.8542, 0.9457], ["O", 0.085, 0.652, 0.7556], ["Ga", 0.2012, 0.8537, 0.5618], ["O", 0.8141, 0.2436, 0.7131], ["Ga", 0.037, 0.5591, 0.0881], ["Ga", 0.3252, 0.9766, 0.7773], ["O", 0.4583, 0.9535, 0.6942], ["O", 0.4852, 0.5971, 0.3872], ["O", 0.3157, 0.7516, 0.2816], ["Ga", 0.014, 0.5503, 0.8538], ["O", 0.7776, 0.0776, 0.1064], ["O", 0.68, 0.8604, 0.7398], ["O", 0.2942, 0.5949, 0.8447], ["O", 0.8267, 0.235, 0.396], ["Ga", 0.353, 0.3767, 0.1754]]}, "structure_after_r2scan": {"lattice_angstrom": [[11.865, 0.017, -0.054], [0.017, 11.403, -0.299], [-0.054, -0.299, 11.389]], "sites_fractional": [["O", 0.7016, 0.6926, 0.0008], ["O", 0.4411, 0.0767, 0.8648], ["O", 0.6113, 0.2485, 0.9588], ["O", 0.655, 0.6091, 0.5566], ["Ga", 0.0352, 0.0597, 0.2645], ["O", 0.5378, 0.6583, 0.8493], ["Ga", 0.2285, 0.2403, 0.3757], ["O", 0.48, 0.7365, 0.0982], ["Ga", 0.2556, 0.6631, 0.1536], ["O", 0.4123, 0.6638, 0.6035], ["O", 0.3337, 0.1367, 0.3058], ["O", 0.608, 0.5003, 0.0912], ["Ga", 0.9312, 0.2878, 0.82], ["O", 0.707, 0.9824, 0.3252], ["Ga", 0.6481, 0.0677, 0.1951], ["O", 0.9989, 0.438, 0.371], ["Ga", 0.6727, 0.7656, 0.8584], ["Ga", 0.9476, 0.8763, 0.8231], ["Ga", 0.1953, 0.1922, 0.8607], ["Ga", 0.9651, 0.8979, 0.5014], ["Ga", 0.6331, 0.6, 0.3999], ["O", 0.8317, 0.8079, 0.456], ["Ga", 0.9691, 0.2858, 0.3546], ["Ga", 0.7913, 0.5118, 0.7183], ["O", 0.0886, 0.8759, 0.8914], ["Ga", 0.4586, 0.2322, 0.3706], ["Ga", 0.8692, 0.9454, 0.0752], ["O", 0.2057, 0.3507, 0.2554], ["Ga", 0.4214, 0.3407, 0.7618], ["O", 0.9043, 0.2902, 0.9741], ["O", 0.3373, 0.9413, 0.1263], ["Ga", 0.9982, 0.6715, 0.6145], ["O", 0.6573, 0.7138, 0.2881], ["O", 0.0875, 0.1823, 0.3969], ["O", 0.4838, 0.0985, 0.4726], ["O", 0.3351, 0.3066, 0.4783], ["Ga", 0.5611, 0.6295, 0.007], ["Ga", 0.4338, 0.5961, 0.7457], ["O", 0.5954, 0.1961, 0.2781], ["O", 0.2208, 0.0741, 0.7447], ["O", 0.5336, 0.2402, 0.7152], ["O", 0.454, 0.4423, 0.8974], ["Ga", 0.748, 0.4771, 0.1727], ["Ga", 0.8167, 0.0804, 0.4372], ["O", 0.2429, 0.5375, 0.4339], ["O", 0.3257, 0.876, 0.4777], ["O", 0.0112, 0.9923, 0.1023], ["O", 0.5915, 0.8339, 0.5116], ["O", 0.1201, 0.4747, 0.9603], ["O", 0.8952, 0.039, 0.572], ["O", 0.6825, 0.0898, 0.7977], ["Ga", 0.1351, 0.4871, 0.3302], ["Zr", 0.2075, 0.7483, 0.853], ["O", 0.9783, 0.6483, 0.9691], ["O", 0.3241, 0.8788, 0.9122], ["O", 0.422, 0.2849, 0.0758], ["O", 0.932, 0.9861, 0.3575], ["O", 0.4404, 0.3883, 0.309], ["O", 0.925, 0.814, 0.6701], ["Zr", 0.3914, 0.4886, 0.4745], ["Ga", 0.4467, 0.8128, 0.5694], ["Ga", 0.6932, 0.3128, 0.3459], ["Zr", 0.7474, 0.7463, 0.6058], ["O", 0.4137, 0.4549, 0.6572], ["Ga", 0.4536, 0.8862, 0.0279], ["O", 0.495, 0.9038, 0.3073], ["Ga", 0.8592, 0.2198, 0.1], ["O", 0.8725, 0.5578, 0.1307], ["O", 0.164, 0.9694, 0.2487], ["O", 0.7693, 0.6666, 0.7704], ["O", 0.9277, 0.445, 0.7804], ["O", 0.1985, 0.1097, 0.9913], ["O", 0.0659, 0.224, 0.7669], ["O", 0.5843, 0.3201, 0.4719], ["Zr", 0.3255, 0.9519, 0.305], ["O", 0.1212, 0.5881, 0.2064], ["Ga", 0.0655, 0.0698, 0.692], ["Ga", 0.2868, 0.4679, 0.9358], ["Ga", 0.8466, 0.7009, 0.0427], ["Ga", 0.537, 0.3782, 0.0146], ["O", 0.7075, 0.4754, 0.3296], ["O", 0.6857, 0.423, 0.7848], ["O", 0.3221, 0.5135, 0.0956], ["Ga", 0.805, 0.0706, 0.7012], ["Ga", 0.5721, 0.9787, 0.794], ["O", 0.2483, 0.8295, 0.7041], ["Ga", 0.675, 0.2637, 0.8054], ["O", 0.5326, 0.0326, 0.0951], ["Ga", 0.4877, 0.1487, 0.0008], ["O", 0.8717, 0.5853, 0.5918], ["O", 0.1972, 0.7478, 0.0369], ["O", 0.2836, 0.3223, 0.842], ["Ga", 0.7707, 0.8239, 0.308], ["Ga", 0.582, 0.9731, 0.4377], ["O", 0.7614, 0.3187, 0.1807], ["Ga", 0.4855, 0.7395, 0.2685], ["O", 0.9407, 0.0323, 0.7895], ["O", 0.6895, 0.0803, 0.5442], ["Zr", 0.1768, 0.9516, 0.0503], ["O", 0.5722, 0.8822, 0.9214], ["O", 0.0994, 0.9747, 0.561], ["O", 0.0716, 0.7545, 0.5009], ["O", 0.8474, 0.8171, 0.1686], ["Ga", 0.5781, 0.1953, 0.5672], ["O", 0.9712, 0.2008, 0.2107], ["O", 0.8465, 0.8502, 0.9406], ["O", 0.0891, 0.6432, 0.7445], ["Ga", 0.1953, 0.8444, 0.555], ["O", 0.8161, 0.2347, 0.7234], ["Ga", 0.0271, 0.5462, 0.0844], ["Ga", 0.3332, 0.9708, 0.7801], ["O", 0.4569, 0.9314, 0.688], ["O", 0.4803, 0.6123, 0.3712], ["O", 0.3233, 0.7525, 0.2673], ["Ga", 0.0287, 0.5434, 0.8466], ["O", 0.7793, 0.0749, 0.1061], ["O", 0.688, 0.867, 0.73], ["O", 0.3017, 0.5966, 0.8428], ["O", 0.8254, 0.2378, 0.4049], ["Ga", 0.3426, 0.38, 0.1861]]}, "run_times": ["r²SCAN and HSE06 on the channel's crystal in our DFT code (4 atoms): 11 s on 16 vCPUs (Intel Xeon).", "melt, quench and vibrations of the glass with PET-MAD, 6 runs (120 atoms): 2,066 to 2,532 s each on 4 vCPUs (AMD EPYC).", "r²SCAN relaxation of the glass in our DFT code, 6 runs (120 atoms): 149 to 357 s each on 16 vCPUs (AMD EPYC, Intel Xeon).", "levels of the glass in our DFT code, once with HSE06 and twice with dielectric-dependent PBE0, 6 runs (120 atoms): 392 to 522 s each on 16 vCPUs (AMD EPYC).", "melt and quench of the insulator on the channel with PET-MAD, 10 runs (302 atoms): 672 to 1,712 s each on 16 vCPUs (AMD EPYC, Intel Xeon).", "r²SCAN relaxation of the stack in our DFT code, 10 runs (392 atoms): 501 to 962 s each on 16 vCPUs (Intel Xeon)."]}